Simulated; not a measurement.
{"formula": "Sc6AlTe2", "space_group": "P-62m", "property": "plasma frequency and Fermi velocity", "method": {"name": "r²SCAN", "program": "The DFT code and BoltzTraP2 26.3.1", "known_error": "In our tests on 28 metals, its plasma frequencies missed the measured ones by 13% in the median and were mostly too high, most of all in the magnets Fe and FeSn, at 1.7 and 2.6 times the measured."}, "notes": ["BoltzTraP2 interpolated the bands from 108 irreducible k-points. The sums over the Fermi surface are at 300 K, without spin–orbit coupling. The plasma frequency is Drude's, unscreened. All electrons are taken to have one mean free path λ, which isn't calculated. Correlations that make electrons heavier are left out.", "These are the figures of the magnetic order that is given, and can change much with that order."], "caution": "The crystal's structure or ground state is in some doubt; see the notes after the results.", "values": {"plasma_frequency_eV": 1.84, "rms_fermi_velocity_1e5_m_per_s": 2.01, "resistivity_times_mean_free_path_1e-16_ohm_m2": 32.4, "lowest_plasma_frequency_eV": 1.35, "highest_plasma_frequency_eV": 2.56, "resistivity_times_mean_free_path_along_best_axis_1e-16_ohm_m2": 16.4, "resistivity_times_mean_free_path_along_worst_axis_1e-16_ohm_m2": 63.3, "spin_polarisation_of_current_percent": 24}, "structure": {"cell": {"a": 7.681, "c": 4.033}, "sites": [["Sc", "3f", 0.3946, 0, 0], ["Sc", "3g", 0.7551, 0, 0.5], ["Al", "1a", 0, 0, 0], ["Te", "2d", "1/3", "2/3", 0.5]], "relaxed_in": "r²SCAN", "starting_structure": "a calculated one from the Alexandria database"}, "ground_state": {"method": "r²SCAN", "program": "dft", "energy_above_hull_meV_per_atom": 20, "magnetic_order": "ferromagnetic", "kind_of_order_is_decided_in_this_method": false}, "notes_on_the_results": {"notes": ["The plasma frequency is 1.35 eV in the ab plane and 2.56 along c, with a root mean square of 1.84.", "The resistivity times λ is 63.3 × 10⁻¹⁶ Ω m² in the ab plane and 16.4 along c, with a harmonic mean of 32.4.", "The mean plasma frequency is 1.45 eV for the majority spin and 1.13 eV for the minority spin, which add in squares. In these sums the two spins have 0.40 and 0.34 states per eV and atom, with root-mean-square velocities of 2.16 and 1.83 × 10⁵ m/s. With one relaxation time, the current's spin polarisation is 24%, in favour of the majority spin.", "The remaining notes are on the crystal's structure and ground state.", "The magnetic order is undecided, since the lowest states are too close to rank with confidence. DFT often gives a metal weak moments that the real one lacks, so this one's may not be real."]}, "run_times": {"this_property": ["r²SCAN single point with band energies, 3 runs (9 atoms, 576 k-points, spin-polarised): from 17 s (bands at 49 k-points) to 41 s (bands at 320 k-points) on 16 vCPUs (AMD EPYC), summing to 86 s.", "BoltzTraP2, band interpolation and Boltzmann transport, 2 runs (9 atoms, 15 bands): 6 s (49 irreducible k-points) and 6 s (108 irreducible k-points) on 4 vCPUs (AMD EPYC).", "Together these used 24 vCPU-minutes."]}}